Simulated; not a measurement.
{"formula": "LiBaLaSe3", "space_group": "Cmcm", "property": "effective masses", "method": {"name": "r²SCAN+rVV10 without spin–orbit coupling or phonons, as the bare bands' conductivity masses, averaged over each edge's carriers at 300 K", "program": "The DFT code and BoltzTraP2 26.3.1", "known_error": "In our tests against HSE06 with spin–orbit coupling, r²SCAN's mean masses were 8% off for the electrons of 12 semiconductors and 13% off for the holes of nine, which were mostly too light."}, "notes": ["A carrier's mass is the harmonic mean over directions.", "The distance to the next band is the least at one k-point, among the states within 0.1 eV of the edge.", "Coordinates of k are in the reciprocal axes of the conventional cell.", "The remaining notes are on the crystal's structure and ground state.", "The gap in r²SCAN+rVV10 is typically 20 to 30% too narrow, by our tests."], "values": {"electron_mass_mₑ": 0.53, "electron_masses_by_direction_mₑ": {"along a": 0.37, "along b": 0.59, "along c": 0.81}, "electron_density_of_states_mass_mₑ": 0.55, "effective_density_of_conduction_states_at_300_K_per_cm3": 1e+19, "conduction_bottom_at": "zone-boundary point k = (0, 1, 0)", "distance_to_the_next_conduction_band_eV": 0.48, "hole_mass_mₑ": 1.5, "hole_masses_by_direction_mₑ": {"along b": 0.96, "along a": 1.6, "along c": 3.2}, "hole_density_of_states_mass_mₑ": 2.2, "effective_density_of_valence_states_at_300_K_per_cm3": 8e+19, "valence_top_at": "Γ", "distance_to_the_next_valence_band_eV": 0.0}, "structure": {"cell": {"a": 4.376, "b": 13.942, "c": 11.205}, "sites": [["Li", "4c", 0, 0.4716, 0.25], ["Ba", "4c", 0, 0.7475, 0.25], ["La", "4a", 0, 0, 0], ["Se", "4c", 0, 0.0722, 0.25], ["Se", "8f", 0, 0.3628, 0.0696]], "relaxed_in": "r²SCAN+rVV10", "starting_structure": "a calculated one from the Open Quantum Materials Database"}, "ground_state": {"method": "r²SCAN+rVV10", "program": "dft", "energy_above_hull_meV_per_atom": 0, "magnetic_order": "none"}, "run_times": {"this_property": ["r²SCAN+rVV10 single point with band energies, 5 runs (12 atoms, 24 k-points): from 9 s (bands at 40 k-points) to 34 s (bands at 163 k-points) on 16 vCPUs, summing to 1.7 min.", "r²SCAN+rVV10 single point with band energies (12 atoms, 24 k-points, bands at 4 k-points): 11 s on 4 vCPUs (Intel Xeon).", "BoltzTraP2, band interpolation and Boltzmann transport (12 atoms, 7 bands, 412 irreducible k-points): 24 s on 4 vCPUs (AMD EPYC).", "Together these used 30 vCPU-minutes."]}}